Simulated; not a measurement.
{"material": "amorphous SiO₂/largely crystalline HfO₂ with an oxide layer of 75% Al and 25% W", "family": "dipole layers between amorphous silica and largely crystalline hafnia", "design": {"dopant": "W", "codopant": "Al", "share": 75}, "added_cations_1e14_per_cm2": {"Al": 5.44, "W": 1.81}, "method": "Learned potentials made this structure. NEP89 quenched the two films, and PET-MAD relaxed them, and then, with every mass set to 25 u, melted the middle of the stack at 5000 K, held it at 3200 K for 4.5 ps, cooled it to 1400 K in 9 ps and then to 100 K, and relaxed it. r²SCAN at 500 eV (PAW, Γ point, dipole correction) then relaxed it for up to 12 steps, towards 0.12 eV/Å. Atoms tagged 0 stayed where the potentials put them, and those tagged 2 moved as one body. The undoped stacks' and crystalline oxides' values were calculated beforehand in the DFT code, with the same PAW files. A threshold shift is the vacuum step of a blank, which is the same stack with a layer of HfO₂, less this stack's.", "check_against_measurements": "This method missed its check: for six elements, differences between mean shifts were 0.32 V off, where 0.25 was allowed and predicting no change gives 0.44. That supports a large change's direction, and not its size. The other quantities are unchecked. Measured with Al alone, in other stacks: +40 mV for each 10¹⁴/cm² (Suarez-Segovia et al., IEEE Electron Device Letters), and +0.12 V for 0.56 nm of its oxide (Zheng et al., IEEE Transactions on Electron Devices, 2022). No measured shift was compared for W.", "limits": "There is no silicon channel, gate metal or fixed charge, and the layer was put at the interface by hand. The potentials have no explicit long-range electrostatics. PET-MAD's energies favour large dipoles more than r²SCAN's do, so it probably exaggerates differences between layers. The slab's free faces can set its gap. The melt's height is fixed by an assumed volume for each oxide, which the added thickness mostly repeats.", "note": "This is one small glass. Its step scatters from glass to glass by 0.6 to 1.2 V, depending on the layer, so only the mean of many is a prediction. A state's shares are as the DFT code divides it among the atoms, and another division would give other shares.", "zero_of_the_shifts": "The blank only adds HfO₂ to HfO₂, which should shift nothing, yet its vacuum step lies 0.26 ± 0.05 V from that of the stack with no layer, for an unknown cause. So the zero of these shifts is unsure by about that much, and those from the blank were mostly more negative than the measured ones.", "threshold_shift_of_all_cells_V": {"mean": 0.065, "standard_error": 0.077, "cells": 125, "mean_from_the_stack_with_no_layer": 0.329}, "r2SCAN": {"vacuum_step_hafnia_less_silica_eV": -1.419, "slab_gap_eV": 2.432, "highest_filled_state_shares": {"O": 0.96, "Si": 0.03, "Hf": 0.0, "W": 0.0, "Al": 0.02}, "lowest_empty_state_shares": {"O": 0.37, "Si": 0.0, "Hf": 0.04, "W": 0.57, "Al": 0.02}, "threshold_shift_V": 0.965, "largest_force_left_eV_per_angstrom": 0.074, "dopants": {"Al": {"effective_coordination_number": 3.99, "oxygen_bond_angstrom": 1.781, "share_of_its_oxygens_on_Si": 0.45, "share_of_its_oxygens_on_Hf": 0.45}, "W": {"effective_coordination_number": 5.09, "oxygen_bond_angstrom": 1.864, "share_of_its_oxygens_on_Si": 0.27, "share_of_its_oxygens_on_Hf": 0.45}}, "Si_O_Si_bridges": 41, "oxygens_on_one_Si": 14, "O_O_bonds": 0}, "structure_from_the_learned_potentials": {"cell_angstrom": [10.5, 10.5, 29.0], "elements": "O O Si Si Si O O O Si O O Si O O Si O Si O Si Si O O O O O Si O Si O O O O Si O Si Si O O Si O O O O Si O O O O O O Si O O Si O O O O O O Si O Si O Si Si O O O Si Si O O O O O O O Hf O O Hf O Hf O Hf Hf O Hf O Hf Hf O O Hf O O O Hf O O O O O O Hf O O Hf O O Hf O O Hf O Hf O Hf O Hf Hf Hf O Hf O Hf O O O Hf O O O O O O O O O Hf O O Hf O W O O O O O W O O Al Al Al O O O O Al O Al O O Al", "tags": "11100011100110011011101000011110000000100010011110101111001111101011100022111121112122111221121122212221122111211111211112212211121212112211111211111111111111111111111", "positions_angstrom": [[3.837, 0.931, 10.075], [9.245, 0.836, 10.538], [1.455, 6.999, 10.725], [5.177, 0.056, 6.784], [10.236, 8.836, 7.17], [8.065, 0.122, 8.483], [3.301, 5.743, 14.146], [1.018, 1.342, 12.926], [7.855, 1.266, 11.337], [1.141, 4.42, 7.564], [4.697, 5.555, 5.604], [4.428, 6.843, 13.823], [7.916, 0.554, 12.762], [2.021, 5.082, 5.199], [1.091, 3.98, 5.997], [1.498, 10.403, 10.616], [5.733, 1.965, 14.317], [6.965, 6.523, 6.747], [9.056, 10.04, 9.588], [4.836, 4.976, 9.402], [1.094, 6.214, 9.355], [5.476, 10.496, 8.347], [0.004, 7.677, 10.893], [4.266, 1.364, 6.385], [8.49, 2.088, 6.754], [3.159, 6.142, 5.729], [2.283, 10.496, 5.414], [5.222, 0.081, 9.924], [2.793, 7.898, 10.411], [1.637, 2.367, 10.462], [5.022, 6.554, 9.766], [9.384, 10.019, 6.374], [2.674, 8.983, 5.927], [4.204, 9.258, 6.505], [2.622, 1.268, 6.397], [8.585, 3.684, 6.411], [8.774, 4.814, 7.591], [2.877, 6.382, 7.316], [2.272, 1.058, 9.683], [6.706, 0.15, 6.178], [2.934, 7.616, 5.045], [1.292, 8.655, 6.759], [10.349, 9.569, 12.697], [8.154, 0.487, 6.905], [1.854, 2.555, 5.819], [8.373, 6.741, 9.192], [3.239, 4.696, 9.242], [5.835, 2.476, 12.797], [5.479, 4.027, 10.55], [9.471, 7.399, 6.977], [6.44, 3.604, 11.792], [7.084, 4.106, 5.82], [8.389, 6.577, 11.756], [1.585, 2.755, 12.072], [5.082, 9.097, 10.561], [4.573, 0.873, 14.511], [10.009, 3.853, 5.564], [5.543, 4.683, 7.967], [2.435, 9.69, 13.089], [1.867, 6.19, 11.998], [8.952, 7.449, 10.523], [4.709, 7.077, 12.244], [1.203, 10.248, 12.222], [2.164, 1.002, 7.957], [4.369, 7.67, 10.755], [2.068, 5.464, 8.38], [0.991, 2.046, 17.933], [6.474, 0.811, 10.596], [7.815, 2.894, 11.288], [8.352, 6.4, 7.61], [6.032, 5.204, 6.494], [10.206, 9.215, 8.751], [9.334, 3.429, 22.31], [1.829, 10.29, 21.691], [9.894, 1.926, 20.374], [7.492, 7.141, 18.636], [5.87, 6.236, 14.534], [8.811, 5.795, 14.435], [3.271, 8.69, 22.14], [9.655, 3.825, 18.032], [7.699, 4.47, 20.361], [5.433, 0.696, 17.994], [9.913, 8.773, 23.955], [5.914, 3.839, 21.143], [1.859, 1.695, 23.616], [3.04, 1.653, 21.953], [3.84, 5.109, 18.69], [4.971, 5.83, 21.017], [7.595, 3.993, 18.364], [4.088, 3.472, 22.106], [8.646, 1.51, 22.105], [0.427, 0.223, 19.823], [7.148, 10.054, 17.298], [6.77, 4.846, 22.85], [5.893, 10.485, 21.084], [1.926, 10.167, 18.512], [9.725, 7.123, 22.069], [7.172, 7.836, 23.881], [5.896, 6.71, 22.93], [0.421, 5.299, 16.01], [9.84, 10.265, 21.815], [1.464, 3.645, 21.816], [1.94, 8.741, 23.77], [7.444, 9.283, 20.217], [0.676, 3.918, 12.714], [0.586, 7.016, 23.53], [1.683, 6.905, 21.831], [6.772, 2.062, 21.526], [3.246, 8.607, 18.216], [1.653, 6.999, 18.21], [1.852, 5.12, 23.839], [8.548, 8.855, 18.406], [7.032, 4.874, 16.768], [3.824, 2.021, 17.326], [8.389, 0.991, 16.565], [2.44, 5.175, 20.157], [8.679, 5.333, 22.071], [5.105, 9.373, 19.167], [0.796, 3.447, 19.794], [5.028, 1.31, 19.825], [0.808, 6.955, 20.059], [2.983, 5.266, 22.131], [0.471, 3.478, 23.51], [9.637, 8.082, 16.893], [8.342, 8.633, 22.476], [9.855, 1.513, 23.798], [3.346, 9.84, 14.868], [10.269, 5.261, 20.325], [2.006, 3.211, 15.576], [7.339, 10.426, 22.474], [0.768, 7.233, 16.465], [9.876, 5.304, 23.851], [2.802, 8.25, 20.214], [5.356, 8.481, 21.693], [7.372, 6.97, 21.468], [10.256, 8.629, 19.684], [3.901, 6.856, 23.191], [4.267, 0.114, 22.378], [7.031, 1.579, 15.201], [6.786, 4.901, 12.68], [6.035, 7.549, 19.845], [5.458, 4.028, 19.127], [2.304, 8.399, 16.168], [0.647, 10.363, 23.404], [4.001, 10.105, 16.972], [0.591, 3.638, 16.742], [4.411, 8.25, 14.544], [8.316, 8.938, 10.529], [1.769, 0.566, 15.655], [10.037, 2.396, 15.724], [7.857, 8.264, 13.715], [7.632, 6.451, 13.426], [9.464, 0.056, 14.997], [3.022, 3.333, 12.553], [8.814, 9.782, 13.496], [0.388, 1.134, 14.726], [3.671, 3.249, 16.081], [1.856, 4.264, 18.047], [2.045, 1.823, 20.22], [7.143, 2.106, 17.9], [4.536, 6.935, 18.465], [2.314, 0.96, 17.337], [9.51, 0.218, 18.232], [2.221, 4.871, 13.014], [4.135, 4.86, 16.696], [5.142, 3.344, 15.087], [5.668, 4.943, 15.757]]}, "structure_after_r2SCAN": {"cell_angstrom": [10.5, 10.5, 29.0], "elements": "O O Si Si Si O O O Si O O Si O O Si O Si O Si Si O O O O O Si O Si O O O O Si O Si Si O O Si O O O O Si O O O O O O Si O O Si O O O O O O Si O Si O Si Si O O O Si Si O O O O O O O Hf O O Hf O Hf O Hf Hf O Hf O Hf Hf O O Hf O O O Hf O O O O O O Hf O O Hf O O Hf O O Hf O Hf O Hf O Hf Hf Hf O Hf O Hf O O O Hf O O O O O O O O O Hf O O Hf O W O O O O O W O O Al Al Al O O O O Al O Al O O Al", "tags": "11100011100110011011101000011110000000100010011110101111001111101011100022111121112122111221121122212221122111211111211112212211121212112211111211111111111111111111111", "positions_angstrom": [[3.784, 0.97, 10.065], [9.207, 0.902, 10.505], [1.44, 7.079, 10.668], [5.177, 0.056, 6.784], [10.236, 8.836, 7.17], [8.065, 0.122, 8.483], [3.24, 5.85, 14.068], [0.817, 1.492, 12.802], [7.808, 1.382, 11.264], [1.141, 4.42, 7.564], [4.697, 5.555, 5.604], [4.302, 7.013, 13.735], [7.827, 0.706, 12.7], [2.021, 5.082, 5.199], [1.091, 3.98, 5.997], [1.377, 10.495, 10.556], [5.573, 2.195, 14.221], [6.965, 6.523, 6.747], [9.063, 10.07, 9.584], [4.823, 5.075, 9.368], [1.088, 6.265, 9.316], [5.476, 10.496, 8.347], [-0.028, 7.698, 10.896], [4.266, 1.364, 6.385], [8.49, 2.088, 6.754], [3.159, 6.142, 5.729], [2.283, 10.496, 5.414], [5.186, 0.158, 9.907], [2.75, 8.015, 10.34], [1.605, 2.453, 10.379], [4.964, 6.671, 9.669], [9.384, 10.019, 6.374], [2.674, 8.983, 5.927], [4.204, 9.258, 6.505], [2.622, 1.268, 6.397], [8.585, 3.684, 6.411], [8.774, 4.814, 7.591], [2.877, 6.382, 7.316], [2.228, 1.111, 9.652], [6.706, 0.15, 6.178], [2.934, 7.616, 5.045], [1.292, 8.655, 6.759], [10.227, 9.661, 12.678], [8.154, 0.487, 6.905], [1.854, 2.555, 5.819], [8.349, 6.758, 9.191], [3.234, 4.727, 9.257], [5.725, 2.616, 12.688], [5.496, 4.214, 10.548], [9.471, 7.399, 6.977], [6.434, 3.743, 11.77], [7.084, 4.106, 5.82], [8.303, 6.668, 11.755], [1.483, 2.869, 11.972], [5.068, 9.189, 10.57], [4.456, 1.07, 14.424], [10.009, 3.853, 5.564], [5.543, 4.683, 7.967], [2.308, 9.879, 12.992], [1.909, 6.292, 11.936], [8.919, 7.486, 10.513], [4.676, 7.181, 12.17], [1.045, 10.388, 12.157], [2.164, 1.002, 7.957], [4.327, 7.773, 10.684], [2.068, 5.464, 8.38], [0.801, 2.364, 17.731], [6.427, 0.943, 10.529], [7.788, 3.012, 11.243], [8.352, 6.4, 7.61], [6.032, 5.204, 6.494], [10.206, 9.215, 8.751], [9.094, 3.859, 22.185], [1.588, 10.72, 21.566], [9.681, 2.346, 20.239], [7.236, 7.526, 18.542], [5.752, 6.472, 14.464], [8.684, 6.025, 14.454], [3.031, 9.12, 22.015], [9.456, 4.142, 17.894], [7.473, 4.884, 20.249], [5.235, 1.022, 17.836], [9.673, 9.204, 23.83], [5.687, 4.272, 21.043], [1.619, 2.125, 23.491], [2.8, 2.084, 21.828], [3.598, 5.442, 18.541], [4.742, 6.256, 20.916], [7.401, 4.313, 18.276], [3.848, 3.902, 21.981], [8.405, 1.941, 21.981], [0.206, 0.623, 19.686], [6.968, 10.386, 17.17], [6.529, 5.276, 22.726], [5.664, 10.893, 20.959], [1.722, 10.539, 18.402], [9.485, 7.554, 21.944], [6.931, 8.267, 23.756], [5.656, 7.14, 22.805], [0.263, 5.631, 15.946], [9.599, 10.695, 21.69], [1.224, 4.076, 21.692], [1.7, 9.172, 23.645], [7.204, 9.698, 20.098], [0.59, 4.077, 12.548], [0.345, 7.446, 23.405], [1.442, 7.336, 21.706], [6.529, 2.482, 21.376], [3.012, 8.949, 18.098], [1.402, 7.38, 18.077], [1.611, 5.551, 23.714], [8.317, 9.211, 18.315], [6.882, 5.167, 16.665], [3.622, 2.336, 17.162], [8.224, 1.323, 16.457], [2.208, 5.603, 20.024], [8.438, 5.764, 21.946], [4.875, 9.722, 19.01], [0.572, 3.869, 19.684], [4.834, 1.669, 19.641], [0.581, 7.355, 19.93], [2.742, 5.696, 22.006], [0.231, 3.908, 23.386], [9.412, 8.414, 16.825], [8.101, 9.063, 22.351], [9.615, 1.943, 23.673], [3.192, 10.062, 14.761], [10.034, 5.672, 20.197], [1.821, 3.579, 15.414], [7.098, 10.857, 22.349], [0.53, 7.586, 16.326], [9.635, 5.734, 23.726], [2.583, 8.65, 20.1], [5.115, 8.912, 21.568], [7.13, 7.404, 21.35], [10.034, 9.036, 19.59], [3.661, 7.287, 23.066], [4.027, 0.544, 22.253], [6.884, 1.864, 15.096], [6.763, 4.978, 12.752], [5.766, 7.934, 19.723], [5.236, 4.411, 19.033], [2.089, 8.72, 16.038], [0.407, 10.793, 23.279], [3.778, 10.418, 16.841], [0.401, 3.929, 16.6], [4.206, 8.425, 14.441], [8.305, 8.983, 10.52], [1.614, 0.87, 15.49], [9.859, 2.708, 15.538], [7.727, 8.438, 13.659], [7.508, 6.624, 13.407], [9.311, 0.296, 14.932], [2.915, 3.383, 12.539], [8.688, 9.942, 13.46], [0.199, 1.39, 14.601], [3.481, 3.562, 15.921], [1.662, 4.59, 17.929], [1.832, 2.264, 20.084], [6.952, 2.443, 17.772], [4.273, 7.274, 18.34], [2.135, 1.263, 17.171], [9.304, 0.59, 18.129], [2.158, 4.951, 12.956], [3.991, 5.133, 16.582], [4.98, 3.588, 14.963], [5.522, 5.17, 15.658]]}, "run_times": ["melt and quench of 2 cells with the learned potential PET-MAD, 64 runs (167 atoms): 2,477 to 5,431 s each on 4 vCPUs (AMD EPYC, Intel Xeon).", "r²SCAN relaxation, 128 runs (167 atoms): 90 to 1,024 s each on 16 vCPUs (AMD EPYC, Intel Xeon).", "HSE06 single point, 4 runs (167 atoms): 403 to 511 s each on 16 vCPUs (AMD EPYC)."]}